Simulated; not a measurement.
{"formula": "ScZrV2Sb2", "space_group": "I4mm", "property": "relaxed structure and formation energy", "method": {"name": "r²SCAN", "program": "dft", "known_error": "On magnetic metals in our tests, it missed measured formation enthalpies by 0.08 eV per atom and volumes by 2% on average. Its competing phases and elements may have used any of our builds. Put on one zero, their energies agreed within 0.13 meV per atom in nine of ten, but about one magnetic run in fifty ended in another state."}, "notes": ["A learned potential took the relaxation's first steps, and DFT finished it. No distortion of lower symmetry was looked for, except any that an order of spins or orbitals brings, so the crystal may be unstable against one.", "The values with spin–orbit coupling rest on a further run, with no atom moved and the spins started along c. All the others leave it out.", "The hull is built from a list of measured and predicted phases of these elements, in the same method. Most of those were relaxed by a learned potential and then loosely by DFT, which in a few left the potential's cell as it was.", "In our tests the cohesive energies of 22 transition metals missed by 0.4 eV per atom on average, and a compound carries its elements' errors in proportion.", "The states at the Fermi level are averaged over about 0.1 eV.", "A label such as Sb1 counts that element's sites, in the structure's order.", "Our list of phases has no other structure of this formula, so none was compared.", "r²SCAN's large moments on V made several metals' volumes over 5% too large in our tests."], "caution": "Some of these results are doubtful; see the notes after them.", "values": {"formation_energy_eV_per_atom": -0.632, "energy_above_hull_meV_per_atom": 32, "cohesive_energy_eV_per_atom": 4.66, "band_gap_eV": 0.0, "states_at_fermi_level_per_eV_per_atom": 0.42, "unenhanced_sommerfeld_coefficient_mJ_per_K2_per_mol_of_atoms": 1.0, "density_g_per_cm3": 6.66, "volume_Å3_per_atom": 20.02, "magnetic_order": "antiferromagnetic", "kind_of_order_is_decided_in_this_method": true, "net_moment_μB_per_formula_unit": 0.0, "formation_energy_with_spin_orbit_eV_per_atom": -0.631, "band_gap_with_spin_orbit_eV": 0.0, "states_at_fermi_level_with_spin_orbit_per_eV_per_atom": 0.44, "dimensions_of_bonding": 3, "is_polar": true, "nearest_neighbours_Å": {"V–Sb": 2.8, "Zr–Sb": 2.9, "Sc–Sb": 2.91}, "neighbours": {"Sc": "5 Sb (4 at 2.91 and 1 at 2.93 Å), 4 V at 3.28 Å and 4 Zr at 3.66 Å", "Zr": "5 Sb (4 at 2.90 and 1 at 2.95 Å), 4 V at 3.26 Å and 4 Sc at 3.66 Å", "V": "4 Sb at 2.80 Å, 4 V at 2.84 Å, 2 Zr at 3.26 Å and 2 Sc at 3.28 Å [cuboctahedron]", "Sb1": "4 V at 2.80 Å, 4 Sc at 2.91 Å and 1 Zr at 2.95 Å", "Sb2": "4 V at 2.80 Å, 4 Zr at 2.90 Å and 1 Sc at 2.93 Å"}, "shortest_distances_of_other_pairs_Å": {"Sb–Sb": 3.91}, "lowest_mixture_of_other_formulas": [{"formula": "ScSb", "space_group": "Fm-3m", "share_of_atoms": 0.333, "formation_energy_eV_per_atom": -1.121, "structure_is_from": "the Materials Project"}, {"formula": "Zr10Sb7", "space_group": "P-31m", "share_of_atoms": 0.283, "formation_energy_eV_per_atom": -0.831, "structure_is_from": "our own calculations"}, {"formula": "V3Sb", "space_group": "Pm-3n", "share_of_atoms": 0.2, "formation_energy_eV_per_atom": -0.278, "structure_is_from": "the Materials Project"}, {"formula": "V", "share_of_atoms": 0.183}], "energy_above_that_mixture_meV_per_atom": 32}, "structure": {"cell": {"a": 4.009, "c": 14.944}, "sites": [["Sc", "2a", 0, 0, 0], ["Zr", "2a", 0, 0, 0.3454], ["V", "4b", 0, 0.5, 0.1735], ["Sb", "2a", 0, 0, 0.5429], ["Sb", "2a", 0, 0, 0.8042]], "relaxed_in": "r²SCAN", "before_relaxation": {"source": "a calculated one from the Open Quantum Materials Database", "space_group": "I4mm", "cell": {"a": 3.983, "c": 14.769}, "sites": [["Sc", "2a", 0, 0, 0], ["Zr", "2a", 0, 0, 0.3381], ["V", "4b", 0, 0.5, 0.1705], ["Sb", "2a", 0, 0, 0.541], ["Sb", "2a", 0, 0, 0.8002]]}}, "notes_on_the_results": {"notes": ["The formation energy is relative to hcp Sc (ferromagnetic in r²SCAN, unlike the real metal; the moments lower that metal by about 40 meV per Sc atom), ω-Zr (lower in r²SCAN than its usual form), bcc V and rhombohedral Sb.", "Only some starts reach its moments, and DFT often gives such a metal moments that the real one lacks, so this one's may not be real."]}, "run_times": {"relaxation_and_ground_state": ["The learned potential PET-OMat, first guess at the structure, which DFT may not use (6 atoms): 8 s on 4 vCPUs (Intel Xeon).", "r²SCAN single point, 17 runs: from 10 s (6 atoms, 400 k-points, light settings) to 50 s (12 atoms, 144 k-points, spin-polarised, light settings) on 4 vCPUs (Intel Xeon), summing to 6.4 min.", "r²SCAN single point, 7 runs (spin-polarised): from 14 s (12 atoms, 200 k-points, light settings) to 46 s (12 atoms, 288 k-points, light settings) on 16 vCPUs, summing to 3.2 min.", "r²SCAN relaxation, 6 runs (spin-polarised): from 12 s (6 atoms, 400 k-points, 6 steps) to 30 s (6 atoms, 400 k-points, 5 steps) on 16 vCPUs, summing to 2.1 min.", "r²SCAN single point with band energies (6 atoms, 784 k-points, bands at 296 k-points, spin-polarised): 30 s on 16 vCPUs (Intel Xeon).", "r²SCAN single point with density of states (6 atoms, 147 k-points, 1,176-point k-mesh for the density of states, spin-polarised): 30 s on 16 vCPUs (Intel Xeon).", "r²SCAN+SOC single point with density of states (6 atoms, 147 k-points, 1,176-point k-mesh for the density of states): 17 s on 16 vCPUs (AMD EPYC).", "Together these used 2.2 vCPU-hours."]}}